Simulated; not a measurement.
{"formula": "Sc5TiP6", "space_group": "C2/m", "property": "optical response and colour of a metal", "method": {"name": "r²SCAN", "program": "dft", "known_error": "In our tests on 21 metals, its reflectance near 633 nm missed the measured one by 4 percentage points in the median, but by 19 to 28 in copper, TiN and AuAl₂, and in an earlier test by 38 in VN."}, "notes": ["The spectrum is that of independent particles, without local fields or spin–orbit coupling. The free electrons' damping isn't calculated, but taken as 0.1 eV. The transitions between bands are smeared by 0.1 eV, and their lifetimes, which would smooth peaks and dips, are left out.", "A reflectance is a flat surface's at normal incidence, and the colour is that of its mirror reflection in daylight. They and ε are means over polarisations. The film is free-standing and has that mean ε, and the sunlight is AM1.5G. The sphere is far smaller than the wavelength, and a value for a range is a mean over photon energy.", "The lowest plasmon is taken as the first energy at which ε₁ rises through zero with an ε₂ under 2, or under 5 if that zero is sharp. The strongest peak of energy loss can lie far higher. Over 8 eV ε₁ often grazes zero, so the plasmon can be many eV wide, and another zero could have counted. Its energy hasn't been tested against measurement."], "structure": {"cell": {"a": 6.435, "b": 11.142, "c": 6.435, "beta": 109.46}, "sites": [["Sc", "2a", 0, 0, 0], ["Sc", "4g", 0, 0.3311, 0], ["Sc", "4h", 0, 0.1661, 0.5], ["Ti", "2d", 0, 0.5, 0.5], ["P", "4i", 0.2577, 0, 0.7456], ["P", "8j", 0.2436, 0.3376, 0.7441]], "relaxed_in": "r²SCAN", "starting_structure": "a calculated one from the Alexandria database"}, "values": {"unscreened_plasma_energy_of_free_electrons_eV": 3.44, "least_unscreened_plasma_energy_over_polarisations_eV": 3.3, "polarisation_of_plasmon_and_onset": "none, as they are those of the mean ε", "lowest_plasmon_eV": 18.03, "interband_onset_eV": null, "reflectance_percent": {"450 nm": 42, "550 nm": 43, "633 nm": 43, "650 nm": 42}, "permittivity_at_633_nm": {"ε1": 9.2, "ε2": 14}, "interband_ε2": {"0.5 eV": 8.3, "0.75 eV": 8.9, "1 eV": 11, "1.25 eV": 11, "1.5 eV": 11, "2 eV": 14, "3 eV": 13, "5 eV": 9.5}, "colour_CIELAB": {"L*": 71, "a*": -1, "b*": 1, "C*": 2}, "sunlight_absorbed_by_an_opaque_piece_percent": 57, "daylight_through_a_10_nm_film_percent": 30, "width_of_hyperbolic_range_eV": 0.0, "absorption_of_a_small_sphere_in_water_um2_per_um3": {"400 to 700 nm": 13, "700 to 1350 nm": 6.2}, "mean_interband_ε2_from_800_to_2500_nm": 10}, "ground_state": {"method": "r²SCAN", "program": "dft", "energy_above_hull_meV_per_atom": 19, "magnetic_order": "none"}, "notes_on_the_results": {"notes": ["The free electrons' plasma energy is 3.44 eV (3.6 at 38° from a, 3.4 at 19° from c and 3.3 along b). The mean ε₁ first rises through zero at 0.81 eV, but with an ε₂ of 12 that is too damped to count as a plasmon. The lowest zero that is sharp, or has little loss, is the plasmon at 18.03 eV.", "Up to 8 eV, the mean ε₂ of the transitions between bands has local peaks of 15 at 2.2 eV and 6.5 at 7.6 eV. It is already over 1 at 0.3 eV, the lowest energy that is looked at, so no onset is given. A clear window, in which it stays under 1 just above the plasmon, is looked for only where the plasmon lies under 5 eV.", "The absorption of a small sphere of it in water has no strong, clear peak between 0.5 and 5 eV, but rises to 48 μm² per μm³ by 5 eV. The sphere's plasmon needs ε₁ near −3.5 and a small ε₂.", "From 5.01 eV to 5.13 eV, ε₁ is negative for one polarisation and positive for another, and that is the widest of several such stretches. But to count as hyperbolic it has to be larger in size than ε₂ in both, and no such range is 0.05 eV wide. Within that stretch it comes nearest at 5.08 eV, where ε is −0.32 + 9.4i at 33° from c and 0.35 + 9.6i along b."]}, "run_times": {"this_property": ["r²SCAN single point with independent-particle optics (12 atoms, 256 k-points, 128-point k-mesh for the optics, 145 bands, k·p interpolation between the k-points): 61 s on 16 vCPUs (AMD EPYC)."]}}